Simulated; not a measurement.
{"formula": "Mn(SeO4)2", "space_group": "C2/m", "property": "band gap", "method": {"name": "HSE06, without phonons or spin–orbit coupling", "program": "dft", "known_error": "In our tests on 44 magnetic insulators of 3d metals, HSE06 missed the measured gap, mostly an edge of absorption, by 0.7 eV on average, and was usually too wide."}, "notes": ["Whether the gap is direct is judged in the zone of the magnetic cell, which is twice as large as the crystal's primitive cell and folds its bands.", "Excitations within a partly filled d shell can absorb light far below this gap.", "The remaining notes are on the crystal's structure and ground state.", "r²SCAN+rVV10 can choose the wrong magnetic order, or give one to a crystal that really has none."], "caution": "The crystal's structure or ground state is in some doubt; see the notes after the results.", "values": {"band_gap_eV": 3.52, "gap_type": "indirect, but nearly direct", "least_direct_gap_eV": 3.54}, "structure": {"cell": {"a": 9.315, "b": 6.88, "c": 4.669, "beta": 99.77}, "sites": [["Mn", "2a", 0, 0, 0], ["Se", "4i", 0.2017, 0, 0.6599], ["O", "4i", 0.1675, 0, 0.2967], ["O", "4i", 0.373, 0, 0.7568], ["O", "8j", 0.1035, 0.1778, 0.7924]], "relaxed_in": "r²SCAN+rVV10", "starting_structure": "a calculated one from the Alexandria database"}, "ground_state": {"method": "r²SCAN+rVV10", "program": "dft", "energy_above_hull_meV_per_atom": 172, "band_gap_eV": 2.28, "magnetic_order": "antiferromagnetic"}, "notes_on_the_results": {"notes": ["The remaining notes are on the crystal's structure and ground state.", "The crystal's relaxation moved far from the starting structure."]}, "run_times": {"this_property": ["HSE06 single point with band energies (22 atoms, 3×3×3 k-mesh, bands at 9 k-points, spin-polarised): 49 s on 16 vCPUs (AMD EPYC)."]}}